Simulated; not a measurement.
{"property": "capture of carriers at a defect's level", "host": "α-Al₂O₃", "formula": "Al2O3", "space_group": "R-3c", "defect": "a vacancy of O next to a vacancy of O", "symbol": "v_O–v_O", "level": "(+1/0)", "series": ["Capture at the levels of v_O–v_O in α-Al₂O₃", "Capture at the (+1/0) level of v_O in α-Al₂O₃, alone and with a neighbouring defect"], "method": "Every value is calculated by DFT, and not measured, in our plane-wave PAW DFT code. Each is under its method's name: the screened hybrid HSE06; DD-r²SCAN, which is r²SCAN with a share of 1/ε∞ = 0.322 of unscreened exact exchange; the middle-range hybrid HISS; or plain r²SCAN, whose gap is too narrow. The cell has 190 sites, on r²SCAN's lattice, with one mean-value k-point and smooth cutoffs centred on 510 eV (HSE06 and HISS) and 540 eV (DD-r²SCAN and r²SCAN). Each charge's start came from a search of many sites, shapes and spins in r²SCAN and HSE06, on an earlier build. HSE06 relaxed those starts. To find two states that a downhill path joins, one charge's structure is then given the other charge and relaxed. Each method relaxed both states at those spins, and followed each along the line through the minima, with closed shells kept unpolarised. Lower electronic states were searched for at both minima's structures, and not at the other points. The points take a looser SCF tolerance than the default, which moved a test's energy by under 0.2 meV. Where the carrier leaves its orbital on the defect, the difference of the two curves is extended as a straight line. Levels have Kumagai and Oba's correction (Phys. Rev. B 89, 195205), and count from that method's own band edges. The ions beyond the cell are added, as a second vibration that a point charge displaces, to the relaxation energies, Huang–Rhys factors, light, barriers and cross-sections. Cross-sections follow Alkauskas, Yan and Van de Walle (Phys. Rev. B 90, 075202), on each method's anharmonic curves. All take HSE06's electron–phonon coupling with the bands within 26 meV of the edge, uncorrected for the cell's charge, and a point charge's Sommerfeld factor at HSE06's harmonic mean mass. That analysis is by our own code. There is no spin–orbit coupling, dispersion term, vibrational entropy or narrowing of the gap by vibrations.", "lab_check": {"result": "This kind missed most of the marks that were set before it was compared with measurements. Only its levels passed. The figures are HSE06's, mostly for Si, Ge and GaN, and no gate oxide or silicon nitride was checked.", "levels": "Passed in HSE06 and DD-r²SCAN, and missed in the other two. 55 of 57 were found, and missed by 0.13 eV on average (10% of the gap), and by up to 0.67. DD-r²SCAN's missed by 0.13, HISS's by 0.18 and r²SCAN's by 0.28. Differences within a host missed by 0.14 eV, which is 90% of their mean size, though those over 0.2 eV had the right sign in 93% of pairs. The only three in oxides (Ga₂O₃ and ZnO) were all about 0.4 eV too shallow (34 to 71% of their depth). HSE06's gaps of GaN and AlN are 8% too narrow, and the other hybrids' 5 to 16% too wide. Oxides' gaps may be further off.", "relaxation_energies": "Missed. 20 were too large by 0.17 eV on average (53% of the measured mean), as an offset and not a factor, and the other hybrids' were larger still. In GaN about 0.07 eV of that comes from how the measured ones are defined. Changes within a host were good to 28%, and those over 0.1 eV had the right sign in 96% of pairs. Ten phonon energies were 37% too low, largely as they leave out the ions beyond the cell.", "light": "Missed. All 16 energies were too low, by 0.45 eV on average (17%; DD-r²SCAN's missed by 12% and HISS's by 11%) and by up to 1.3 in ZnO, though changes over 0.2 eV within a host all had the right sign. Ten widths in GaN were within 11% on average, but their order was unreliable.", "cross_sections": "Missed badly. 30 of 44 got a value. The 16 that release under three times their relaxation energy were off by a median factor of 10, and by up to 10⁵. The other 14 were off by a median factor of about 6,000, and by up to 10¹⁰ or more, nearly all too low, as were all 7 at attractive centres.", "barriers": "Missed. The cross-sections' own had a value for only 11, which missed by 0.02 eV on average, or as much as their size. Of the 16 classical barriers on the curves, 8 were under 0.1 eV, and the rest were 0.12 to 2.3 eV. So a high barrier or a small cross-section here doesn't show that the real capture is slow."}, "known_error": "A random sample, of 69 levels of 25 defects, was repeated in HSE06 in a cell about twice as large, at one k-point. In gaps over 2 eV the levels moved by 0.3% of the gap on average, the relaxation energies by 1.5% of their mean and the barriers by 5% of theirs. In narrower gaps those were 1.3%, 7% and 27%, the last mostly in a few cases. Cross-sections typically moved under twofold, but at worst by over 10⁵ (in Ge). By the later, fuller set of those repeats, about one in nine distances between the minima, and one in seven Huang–Rhys factors, moved by 10% or more. Searching 26 crossings in all coordinates changed their barriers by about 20% of their mean, and lowered 5 by over 0.1 eV. In a small cell, VASP's HSE06 repeated 172 sums of the two relaxation energies to 0.3% of their mean in the wider gaps, and to 0.5% in the narrower. In one more it ended in another electronic state, and was 55% higher. A barrier that rests on an extended curve is rough. Searching 61 defects again, with three times the random moves, found a lower state at 7 of their 183 stable charges (4%).", "definitions": "Q is the mass-weighted distance along the straight line from the higher charge's minimum (x = 0) to the lower's (x = 1). A charge's relaxation energy is its energy at the other's structure above its own minimum. Its phonon energy is from the cell's curvature along Q about that minimum, and its Huang–Rhys factor counts the phonons in its relaxation. A barrier on the curves is the least classical energy at which the two states meet, with the carrier at its band's edge. Tunnelling or a crossing off the line can make a real activation energy far lower, and a repulsive centre's field adds to it. Marcus's is (released − λ)²/4λ, for the mean relaxation energy λ, where the two are within twofold. A capture is inverted if it releases more than the final charge's relaxation energy. Light's energies are vertical ones, between the level and that band's edge. They're given where they lie in the gap and both charges keep the carrier on the defect, and don't show that it glows. A width is at half height, for a Gaussian. It takes one vibration along the line for all those in the cell, and so is narrower than they would give wherever soft and stiff ones both take part. A cross-section is for direct capture by many phonons alone, into one final structure, and is the coefficient over √(3kT/m), with the density-of-states mass. It leaves out capture through excited or hydrogen-like states, other vibrations, Auger capture and light, so a real one can be far larger. The carrier is taken to be in its band, though many oxides trap holes by themselves. A host's atom between the sites, with an empty site beside it, has sometimes just swung aside by about 1 Å, with its bonds whole. A small v is a vacancy.", "band_gap_eV": {"HSE06": 8.11, "DD-r²SCAN": 10.15, "HISS": 9.45, "r²SCAN": 7.15}, "level_above_valence_band_eV": {"HSE06": 4.32, "DD-r²SCAN": 5.58, "HISS": 5.09, "r²SCAN": 3.57}, "distance_between_the_minima_u½Å": {"HSE06": 1.56, "DD-r²SCAN": 1.56, "HISS": 1.6, "r²SCAN": 1.53}, "longest_move_of_an_atom_Å": {"HSE06": 0.15, "DD-r²SCAN": 0.14, "HISS": 0.15, "r²SCAN": 0.14}, "part_of_each_relaxation_energy_from_ions_beyond_the_cell_eV": 0.39, "states": [{"charge": 1, "net_spin_μB": 1, "structure_in_HSE06": "A 4-fold site of O is empty. A 4-fold site of O is empty. The two empty sites are 2.62 Å apart.", "relaxation_energy_eV": {"HSE06": 1.19, "DD-r²SCAN": 1.24, "HISS": 1.25, "r²SCAN": 1.17}, "phonon_energy_meV": {"HSE06": 53, "DD-r²SCAN": 54, "HISS": 54, "r²SCAN": 53}, "Huang_Rhys_factor": {"HSE06": 19.0, "DD-r²SCAN": 19.0, "HISS": 20.0, "r²SCAN": 18.0}}, {"charge": 0, "net_spin_μB": 0, "structure_in_HSE06": "A 4-fold site of O is empty. A 4-fold site of O is empty. The two empty sites are 2.62 Å apart.", "relaxation_energy_eV": {"HSE06": 1.16, "DD-r²SCAN": 1.19, "HISS": 1.21, "r²SCAN": 1.15}, "phonon_energy_meV": {"HSE06": 51, "DD-r²SCAN": 53, "HISS": 52, "r²SCAN": 52}, "Huang_Rhys_factor": {"HSE06": 19.0, "DD-r²SCAN": 19.0, "HISS": 19.0, "r²SCAN": 18.0}}], "electron_capture": {"reaction": "v_O–v_O(+1) + e⁻ → v_O–v_O(0)", "centre": "attractive", "energy_released_eV": {"HSE06": 3.8, "DD-r²SCAN": 4.57, "HISS": 4.36, "r²SCAN": 3.58}, "barrier_on_the_curves_eV": {"DD-r²SCAN": "over 2.5"}, "Marcus's_barrier_eV": {"HSE06": 1.46, "DD-r²SCAN": 2.32, "HISS": 1.99, "r²SCAN": 1.26}, "emitted_light_eV": {"HSE06": 2.64, "DD-r²SCAN": 3.38, "HISS": 3.15, "r²SCAN": 2.43}, "its_width_at_0_K_eV": {"HSE06": 0.67, "DD-r²SCAN": 0.68, "HISS": 0.68, "r²SCAN": 0.67}, "absorbed_light_that_frees_the_carrier_eV": {"HSE06": 4.99, "DD-r²SCAN": 5.81, "HISS": 5.61, "r²SCAN": 4.75}, "doubts_on_the_cross_section": "In HSE06 the capture releases over three times its relaxation energy, where one vibration gives far too little, and other routes usually take over. The coupling along the line is very weak, as it is where symmetry forbids it, so other vibrations, or a band just past the edge, may carry the capture. An attractive centre often captures much faster through its hydrogen-like states.", "direct_multiphonon_cross_section_at_300_K_cm²": {"HSE06": "under 1e-24", "DD-r²SCAN": "under 1e-24", "HISS": "under 1e-24", "r²SCAN": "under 1e-24"}, "in_HSE06": {"coupling_eV_per_u½Å": 0.0005, "coupling_taken_at": "v_O–v_O(0)", "Sommerfeld_factor_at_300_K": 10.0}}, "hole_capture": {"reaction": "v_O–v_O(0) + h⁺ → v_O–v_O(+1)", "centre": "neutral", "energy_released_eV": {"HSE06": 4.32, "DD-r²SCAN": 5.58, "HISS": 5.09, "r²SCAN": 3.57}, "barrier_on_the_curves_eV": {"DD-r²SCAN": "over 2.5", "HISS": "over 2.5"}, "Marcus's_barrier_eV": {"HSE06": 2.1, "DD-r²SCAN": "over 2.5", "HISS": "over 2.5", "r²SCAN": 1.26}, "emitted_light_eV": {"HSE06": 3.13, "DD-r²SCAN": 4.34, "HISS": 3.83, "r²SCAN": 2.41}, "its_width_at_0_K_eV": {"HSE06": 0.68, "DD-r²SCAN": 0.7, "HISS": 0.7, "r²SCAN": 0.68}, "absorbed_light_that_frees_the_carrier_eV": {"HSE06": 5.48, "DD-r²SCAN": 6.77, "HISS": 6.3, "r²SCAN": 4.72}, "doubts_on_the_cross_section": "In HSE06 the capture releases over three times its relaxation energy, where one vibration gives far too little, and other routes usually take over.", "direct_multiphonon_cross_section_at_300_K_cm²": {"HSE06": "under 1e-24", "DD-r²SCAN": "under 1e-24", "HISS": "under 1e-24", "r²SCAN": 3.4e-24}, "in_HSE06": {"coupling_eV_per_u½Å": 0.011, "coupling_taken_at": "v_O–v_O(+1)", "Sommerfeld_factor_at_300_K": 1.0}}, "agreement_between_methods": {"the_level_lies": {"in the gap's upper half": "HSE06, DD-r²SCAN and HISS", "in the gap's lower half": "r²SCAN"}, "the_lower_barrier_on_the_curves_is": {"the electron's": "HSE06 and HISS", "neither, within 0.05 eV or both too high": "DD-r²SCAN", "the hole's": "r²SCAN"}, "the_electron's_capture_is": {"inverted": "HSE06, DD-r²SCAN, HISS and r²SCAN"}, "the_hole's_capture_is": {"inverted": "HSE06, DD-r²SCAN, HISS and r²SCAN"}, "range_of_λ_among_the_hybrids_as_percent_of_its_mean": 5}, "atoms_in_HSE06": {"orbital_that_takes_the_carrier": "By Löwdin's projections at x = 0.5 and one k-point, which can make like atoms differ, it has 15% on Al2 (mostly p), 15% on Al1 (mostly p), 14% on Al4 (mostly p), 14% on Al3 (mostly p), 7% on Al6 (mostly p) and 7% on Al5 (mostly p), and 1% on the half of the atoms that is furthest from the defect.", "bonds_and_near_distances_that_change_most_Å_from_+1_to_0": ["Al2–Al4 3.273 → 3.056", "Al1–Al3 3.272 → 3.056", "Al6–Al2 3.567 → 3.406", "Al4–O4 1.895 → 2.017", "Al3–O3 1.895 → 2.016", "Al2–O2 1.966 → 2.065", "Al1–O1 1.966 → 2.064", "Al6–O6 1.800 → 1.845", "Al5–O5 1.800 → 1.845"], "shortest_distances_between_a_vacancy's_neighbours_Å": ["Al–Al 2.74 → 2.64 (2.79 in the perfect crystal)", "Al–Al 2.72 → 2.71 (2.65 in the perfect crystal)", "Al–Al 2.72 → 2.71 (2.65 in the perfect crystal)", "Al–Al 2.92 → 2.77 (2.79 in the perfect crystal)", "Al–Al 2.92 → 2.77 (2.79 in the perfect crystal)", "Al–Al 3.27 → 3.06 (3.22 in the perfect crystal)"], "columns": "atom | place at x = 0, in Å from the defect's middle | move to x = 1, in Å | moments at x = 0 and 1, in μB | Bader charges likewise", "nearest_atoms": ["Al1 | -0.02 -1.35 0.24 | -0.03 0.07 0.06 | 0.10 0.00 | 1.68 1.60", "Al2 | 0.02 1.35 -0.24 | 0.04 -0.07 -0.06 | 0.10 0.00 | 1.68 1.60", "Al3 | -2.45 -0.01 1.98 | 0.12 0.00 -0.08 | 0.14 0.00 | 2.40 2.08", "Al4 | 2.45 0.01 -1.98 | -0.12 0.00 0.08 | 0.14 0.00 | 2.40 2.08", "Al5 | 0.04 1.44 2.47 | -0.02 -0.04 -0.07 | 0.08 0.00 | 2.54 2.53", "Al6 | -0.04 -1.44 -2.47 | 0.02 0.04 0.07 | 0.08 0.00 | 2.54 2.53", "O1 | 0.72 -2.57 -1.10 | -0.01 -0.03 0.02 | 0.02 0.00 | -1.76 -1.75", "O2 | -0.72 2.57 1.10 | 0.01 0.03 -0.02 | 0.02 0.00 | -1.76 -1.75", "O3 | -3.85 0.01 3.26 | 0.02 -0.01 -0.01 | 0.00 0.00 | -1.73 -1.72", "O4 | 3.85 -0.01 -3.26 | -0.02 0.01 0.01 | 0.00 0.00 | -1.73 -1.72", "O5 | 0.74 2.89 3.27 | -0.01 -0.02 -0.02 | 0.00 0.00 | -1.73 -1.73", "O6 | -0.74 -2.89 -3.27 | 0.01 0.02 0.02 | 0.00 0.00 | -1.73 -1.73"]}, "curves_in_HSE06": {"columns": "x | Q in u½Å | the cell's energy in eV above its own minimum, of v_O–v_O(+1) | of v_O–v_O(0). Brackets mark a point that the curve leaves out, as one charge's electrons are changing their state there or before it, and a dash one that wasn't obtained.", "points": ["-1.74 | -2.72 | 2.614 | 5.844", "-1.29 | -2.02 | 1.409 | 4.058", "-0.85 | -1.34 | 0.606 | 2.644", "-0.42 | -0.66 | 0.143 | 1.543", "0.00 | 0.00 | 0.000 | 0.765", "0.25 | 0.39 | 0.051 | 0.431", "0.50 | 0.78 | 0.201 | 0.192", "0.75 | 1.17 | 0.449 | 0.048", "1.00 | 1.56 | 0.796 | 0.000", "1.43 | 2.23 | 1.612 | 0.142", "1.88 | 2.94 | 2.780 | 0.605", "2.80 | 4.38 | 6.157 | 2.608"]}, "host_crystal": {"primitive_cell_Å": ["-4.7596 0.0000 0.0000", "2.3798 -4.1219 0.0000", "-2.3798 1.3740 4.3321"], "supercell_matrix": [[-2, -3, -1], [0, 2, -1], [3, 0, -1]], "nearest_image_Å": 12.7, "means_over_directions_in_r²SCAN": {"optical_permittivity": 3.1, "static_permittivity": 10.1, "mean_longitudinal_optical_phonon_meV": 108}, "masses_of_one_band_and_valley_in_HSE06": {"electron": {"density_of_states": 0.38, "harmonic_mean": 0.38}, "hole": {"density_of_states": 2.1, "harmonic_mean": 0.9}}}, "run_times": ["HSE06 relaxation and search for lower electronic states in our DFT code, 3 runs (188 atoms): 18 to 29 s each on one H100.", "HSE06 in our DFT code: both charges' relaxations, the points of both curves, and the searches for lower electronic states (188 atoms): 149 s on one H100.", "HSE06 relaxation of the perfect supercell, and band edges in the primitive cell, in our DFT code (190 atoms): 22 s on one H200.", "HSE06 electron–phonon couplings with the band edges in our DFT code (188 atoms): 102 s on one H100.", "DD-r²SCAN in our DFT code: both charges' relaxations, the points of both curves, and the searches for lower electronic states (188 atoms): 181 s on one H100.", "DD-r²SCAN relaxation of the perfect supercell, and band edges in the primitive cell, in our DFT code (190 atoms): 14 s on one H200.", "HISS in our DFT code: both charges' relaxations, the points of both curves, and the searches for lower electronic states (188 atoms): 218 s on one H100.", "HISS relaxation of the perfect supercell, and band edges in the primitive cell, in our DFT code (190 atoms): 28 s on one H200.", "r²SCAN in our DFT code: both charges' relaxations, the points of both curves, and the searches for lower electronic states (188 atoms): 804 s on 32 vCPUs (Intel Xeon 6975P-C).", "r²SCAN relaxation of the perfect supercell, and band edges in the primitive cell, in our DFT code (190 atoms): 12 s on 32 vCPUs (AMD EPYC)."]}